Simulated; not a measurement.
{"material": "amorphous SiO₂/largely crystalline HfO₂ with an oxide layer of Y, at 10.9×10¹⁴ cations/cm²", "family": "thinner and thicker dipole layers between amorphous silica and largely crystalline hafnia", "design": {"dopant": "Y", "codopant": null, "share": 50, "cations": 12}, "added_cations_1e14_per_cm2": {"Y": 10.88}, "method": "Learned potentials made this structure. NEP89 quenched the two films, and PET-MAD relaxed them, and then, with every mass set to 25 u, melted the middle of the stack at 5000 K, held it at 3200 K for 4.5 ps, cooled it to 1400 K in 9 ps and then to 100 K, and relaxed it. r²SCAN at 500 eV (PAW, Γ point, dipole correction) then relaxed it for up to 12 steps, towards 0.12 eV/Å. Atoms tagged 0 stayed where the potentials put them, and those tagged 2 moved as one body. The undoped stacks' and crystalline oxides' values were calculated beforehand in the DFT code, with the same PAW files. A threshold shift is the vacuum step of a blank, which is the same stack with a layer of HfO₂, less this stack's. The blank's layer has as many cations as this one. What HSE06 adds to the blank is taken from a blank with eight. No cell was tested for whether bonds still join the silica to the hafnia.", "check_against_measurements": "At this dose the method failed its check. With La, Al and Y, mean shifts from the blank were 0.37 V off, where predicting no shift gives 0.29, though the three came out in the measured order. From the stack with no layer, which wasn't the check's zero, they were 0.20 V off. The measured values were interpolated or scaled from other doses, and the other elements and quantities are unchecked at this one. Measured with Y alone, in other stacks: −0.14 V for 0.1 nm of its oxide, and −0.22 V for 0.7 nm (Zheng et al., IEEE Transactions on Electron Devices, 2022).", "limits": "There is no silicon channel, gate metal or fixed charge, and the layer was put at the interface by hand. The potentials have no explicit long-range electrostatics. PET-MAD's energies favour large dipoles more than r²SCAN's do, so it probably exaggerates differences between layers. The slab's free faces can set its gap. The melt's height is fixed by an assumed volume for each oxide, which the added thickness mostly repeats.", "note": "This is one small glass. Its step scatters from glass to glass by 0.6 to 1.2 V, depending on the layer, so only the mean of many is a prediction. A state's shares are as the DFT code divides it among the atoms, and another division would give other shares.", "zero_of_the_shifts": "The blank only adds HfO₂ to HfO₂, which should shift nothing, yet its vacuum step lies 0.41 ± 0.05 V from that of the stack with no layer, for an unknown cause. So the zero of these shifts is unsure by about that much, and those from the blank were mostly more negative than the measured ones.", "threshold_shift_of_all_cells_V": {"mean": -0.667, "standard_error": 0.079, "cells": 128, "mean_from_the_stack_with_no_layer": -0.257}, "r2SCAN": {"vacuum_step_hafnia_less_silica_eV": -0.461, "slab_gap_eV": 3.894, "highest_filled_state_shares": {"Si": 0.0, "O": 0.96, "Hf": 0.04, "Y": 0.0}, "lowest_empty_state_shares": {"Si": 0.03, "O": 0.6, "Hf": 0.14, "Y": 0.22}, "threshold_shift_V": -0.854, "largest_force_left_eV_per_angstrom": 0.229, "dopants": {"Y": {"effective_coordination_number": 5.26, "oxygen_bond_angstrom": 2.275, "share_of_its_oxygens_on_Si": 0.53, "share_of_its_oxygens_on_Hf": 0.39}}, "Si_O_Si_bridges": 39, "oxygens_on_one_Si": 18, "O_O_bonds": 0}, "structure_from_the_learned_potentials": {"cell_angstrom": [10.5, 10.5, 31.0], "elements": "Si Si Si Si O Si O O O O O O O O Si O Si O O O O Si Si O Si O Si Si O Si O Si O O Si O O Si Si O Si O O O Si O Si O O O O O O O O Si O O O Si O O O O O O Si O O O Si O O O O Hf Hf Hf O O Hf O Hf O Hf O O Hf O O Hf Hf O O Hf Hf O O Hf Hf O O O O Hf O O Hf O Hf O O Hf O O O O O O O Hf O O O O Hf Hf O O O O O Hf Hf O O O O O O O O Hf Hf O O O Y O Y Y O Y Y Y O O O Y O Y O O O O O Y Y O Y O Y O O", "tags": "101101010100101010011001100100000010100100011100110111110010110101011110122222222111122111122121111111221112212121212212111211212211122212122222111111111111111111111111111111", "positions_angstrom": [[5.894, 8.599, 13.11], [0.029, 0.477, 6.486], [7.894, 1.829, 15.426], [2.207, 1.993, 10.304], [0.359, 4.674, 5.847], [10.188, 3.522, 10.951], [9.82, 3.483, 7.869], [7.604, 0.765, 12.035], [0.684, 6.24, 8.057], [5.644, 10.377, 10.076], [0.181, 1.954, 5.835], [3.672, 9.9, 8.139], [9.605, 7.518, 13.087], [10.15, 7.222, 5.858], [4.726, 3.718, 9.839], [7.643, 7.976, 5.936], [10.361, 6.023, 9.426], [6.54, 6.491, 7.734], [8.519, 3.264, 5.566], [3.004, 1.197, 14.313], [2.452, 0.665, 11.236], [5.299, 6.483, 8.746], [2.772, 0.63, 7.537], [6.576, 2.427, 14.668], [7.079, 10.227, 10.892], [7.267, 3.893, 7.789], [9.726, 9.904, 9.007], [3.813, 10.305, 14.528], [4.418, 3.445, 8.238], [9.18, 8.419, 6.363], [9.658, 9.838, 5.687], [4.358, 3.107, 6.668], [4.987, 6.878, 5.656], [2.139, 1.494, 8.765], [1.834, 4.932, 16.353], [1.559, 10.446, 6.695], [0.956, 0.533, 16.848], [0.732, 6.16, 6.427], [6.57, 6.749, 6.146], [5.301, 7.987, 9.324], [3.713, 6.039, 6.318], [9.44, 8.628, 7.982], [3.912, 6.239, 7.922], [5.857, 3.019, 10.73], [4.47, 9.351, 9.476], [10.447, 7.202, 10.534], [8.556, 4.02, 8.744], [9.779, 0.637, 7.931], [2.126, 6.9, 19.217], [0.375, 4.853, 16.975], [2.232, 6.563, 5.925], [0.689, 2.298, 10.774], [5.19, 5.322, 9.882], [6.876, 8.866, 11.827], [8.705, 3.242, 10.182], [0.403, 7.411, 12.103], [7.074, 5.351, 5.496], [8.817, 5.601, 9.067], [9.699, 3.694, 12.45], [9.993, 3.36, 6.258], [0.454, 4.747, 10.239], [3.265, 3.204, 10.494], [3.708, 4.437, 5.97], [0.644, 9.808, 9.777], [3.584, 1.677, 6.579], [5.056, 9.956, 13.47], [7.146, 3.866, 6.164], [7.923, 0.153, 15.353], [3.223, 8.923, 10.447], [8.403, 9.997, 9.955], [1.857, 9.695, 10.872], [5.812, 2.971, 5.934], [9.839, 6.376, 19.882], [0.66, 6.675, 25.452], [7.664, 6.675, 25.444], [4.163, 0.056, 23.974], [5.912, 2.72, 25.074], [7.663, 0.058, 23.976], [5.913, 4.191, 23.682], [9.415, 6.72, 23.489], [9.412, 2.72, 25.081], [4.839, 6.05, 19.145], [4.253, 3.96, 18.813], [7.659, 5.457, 21.763], [9.396, 1.319, 21.305], [5.914, 6.719, 23.489], [9.413, 4.191, 23.69], [3.66, 7.01, 17.743], [8.849, 1.348, 19.355], [8.358, 5.977, 15.769], [7.296, 2.776, 18.816], [7.663, 5.306, 23.971], [7.659, 3.868, 25.502], [7.313, 9.568, 18.064], [0.663, 5.308, 23.977], [2.304, 6.218, 21.144], [2.672, 4.28, 20.182], [4.175, 10.402, 21.871], [0.316, 8.152, 19.642], [2.291, 2.799, 21.489], [1.514, 8.104, 21.372], [7.931, 2.842, 21.31], [2.409, 1.471, 23.492], [2.412, 9.444, 23.69], [9.353, 4.653, 20.976], [0.717, 5.27, 21.865], [2.594, 1.367, 20.219], [0.661, 0.058, 23.977], [5.914, 1.468, 23.491], [5.947, 2.089, 21.515], [2.409, 6.722, 23.493], [8.012, 1.967, 17.05], [4.163, 5.307, 23.973], [5.844, 3.802, 20.144], [4.164, 6.673, 25.447], [1.556, 9.75, 19.416], [9.412, 9.442, 23.685], [4.164, 3.866, 25.5], [8.565, 4.304, 19.07], [5.914, 9.44, 23.685], [5.922, 6.14, 20.986], [9.21, 9.376, 19.999], [6.129, 1.108, 19.734], [0.662, 1.426, 25.452], [4.49, 4.902, 14.658], [7.194, 9.71, 20.09], [2.412, 2.72, 25.077], [3.51, 2.469, 17.648], [7.661, 9.117, 25.502], [0.66, 9.118, 25.502], [7.591, 0.278, 21.817], [0.624, 0.316, 21.907], [2.332, 10.007, 21.284], [2.411, 7.97, 25.078], [4.163, 9.115, 25.501], [0.663, 3.868, 25.504], [4.192, 2.846, 21.95], [7.663, 1.425, 25.451], [2.989, 8.844, 17.371], [4.162, 1.424, 25.446], [2.413, 4.193, 23.688], [9.412, 1.471, 23.495], [5.913, 7.969, 25.074], [9.412, 7.969, 25.075], [5.248, 7.334, 16.48], [5.858, 3.552, 17.518], [2.029, 6.531, 15.814], [2.798, 0.486, 18.081], [6.984, 8.356, 14.334], [0.87, 1.66, 14.939], [1.234, 8.791, 15.962], [1.19, 8.854, 12.087], [9.272, 5.956, 17.722], [8.777, 9.62, 13.54], [6.345, 6.043, 14.835], [1.303, 6.251, 12.779], [7.496, 4.988, 13.306], [0.095, 10.086, 14.507], [6.217, 9.312, 16.27], [6.33, 8.015, 20.543], [4.459, 2.906, 15.64], [10.242, 8.211, 17.603], [5.067, 7.24, 13.095], [4.563, 0.186, 15.971], [2.962, 8.912, 14.527], [3.164, 5.018, 17.34], [7.302, 3.036, 12.325], [9.459, 5.304, 13.994], [9.262, 2.418, 14.767], [9.31, 0.032, 17.743], [0.102, 2.936, 21.149], [3.184, 6.531, 13.891], [1.997, 3.727, 15.282], [4.161, 5.828, 21.842]]}, "structure_after_r2SCAN": {"cell_angstrom": [10.5, 10.5, 31.0], "elements": "Si Si Si Si O Si O O O O O O O O Si O Si O O O O Si Si O Si O Si Si O Si O Si O O Si O O Si Si O Si O O O Si O Si O O O O O O O O Si O O O Si O O O O O O Si O O O Si O O O O Hf Hf Hf O O Hf O Hf O Hf O O Hf O O Hf Hf O O Hf Hf O O Hf Hf O O O O Hf O O Hf O Hf O O Hf O O O O O O O Hf O O O O Hf Hf O O O O O Hf Hf O O O O O O O O Hf Hf O O O Y O Y Y O Y Y Y O O O Y O Y O O O O O Y Y O Y O Y O O", "tags": "101101010100101010011001100100000010100100011100110111110010110101011110122222222111122111122121111111221112212121212212111211212211122212122222111111111111111111111111111111", "positions_angstrom": [[5.503, 8.732, 12.855], [0.029, 0.477, 6.486], [7.36, 1.848, 15.177], [2.21, 2.017, 10.301], [0.359, 4.674, 5.847], [10.217, 3.606, 11.007], [9.82, 3.483, 7.869], [7.48, 0.787, 11.921], [0.684, 6.24, 8.057], [5.606, 10.442, 9.913], [0.181, 1.954, 5.835], [3.672, 9.9, 8.139], [9.294, 7.773, 12.894], [10.15, 7.222, 5.858], [4.738, 3.717, 9.828], [7.643, 7.976, 5.936], [10.338, 6.064, 9.417], [6.54, 6.491, 7.734], [8.519, 3.264, 5.566], [2.476, 1.309, 13.932], [2.455, 0.667, 11.188], [5.299, 6.483, 8.746], [2.772, 0.63, 7.537], [6.112, 2.526, 14.396], [6.999, 10.261, 10.765], [7.267, 3.893, 7.789], [9.726, 9.904, 9.007], [3.424, 10.516, 14.154], [4.418, 3.445, 8.238], [9.18, 8.419, 6.363], [9.658, 9.838, 5.687], [4.358, 3.107, 6.668], [4.987, 6.878, 5.656], [2.139, 1.494, 8.765], [1.384, 5.106, 15.999], [1.559, 10.446, 6.695], [0.508, 0.713, 16.543], [0.732, 6.16, 6.427], [6.57, 6.749, 6.146], [5.294, 7.99, 9.311], [3.713, 6.039, 6.318], [9.44, 8.628, 7.982], [3.912, 6.239, 7.922], [5.883, 2.993, 10.655], [4.455, 9.346, 9.446], [10.337, 7.312, 10.444], [8.556, 4.02, 8.744], [9.779, 0.637, 7.931], [1.561, 7.083, 18.839], [-0.211, 5.094, 16.261], [2.232, 6.563, 5.925], [0.711, 2.368, 10.805], [5.188, 5.325, 9.877], [6.655, 8.937, 11.698], [8.749, 3.296, 10.212], [0.154, 7.572, 12.031], [7.074, 5.351, 5.496], [8.817, 5.601, 9.067], [9.764, 3.781, 12.521], [9.993, 3.36, 6.258], [0.462, 4.837, 10.276], [3.274, 3.224, 10.491], [3.708, 4.437, 5.97], [0.644, 9.83, 9.756], [3.584, 1.677, 6.579], [4.613, 10.092, 13.044], [7.146, 3.866, 6.164], [7.371, 0.185, 15.316], [3.211, 8.917, 10.42], [8.382, 9.996, 9.922], [1.855, 9.703, 10.844], [5.812, 2.971, 5.934], [9.319, 6.526, 19.556], [0.043, 6.853, 25.103], [7.047, 6.852, 25.096], [3.546, 0.234, 23.625], [5.296, 2.898, 24.726], [7.046, 0.236, 23.627], [5.296, 4.369, 23.333], [8.798, 6.897, 23.14], [8.795, 2.898, 24.732], [4.319, 6.217, 18.856], [3.719, 4.103, 18.524], [7.069, 5.643, 21.416], [8.803, 1.486, 20.97], [5.297, 6.896, 23.14], [8.797, 4.369, 23.341], [3.167, 7.138, 17.458], [8.226, 1.423, 19.025], [7.916, 6.275, 15.494], [6.767, 2.942, 18.506], [7.046, 5.484, 23.622], [7.042, 4.046, 25.153], [6.712, 9.662, 17.774], [0.046, 5.486, 23.628], [1.701, 6.375, 20.772], [2.088, 4.447, 19.835], [3.578, 10.581, 21.515], [-0.269, 8.334, 19.317], [1.678, 3.009, 21.186], [0.926, 8.261, 21.022], [7.358, 3.017, 20.934], [1.793, 1.649, 23.143], [1.795, 9.622, 23.342], [8.768, 4.81, 20.651], [0.143, 5.397, 21.522], [1.95, 1.55, 19.937], [0.044, 0.236, 23.628], [5.298, 1.646, 23.142], [5.346, 2.245, 21.164], [1.792, 6.9, 23.144], [7.622, 2.233, 16.728], [3.546, 5.484, 23.624], [5.297, 3.938, 19.828], [3.548, 6.851, 25.098], [0.989, 9.903, 19.064], [8.795, 9.62, 23.336], [3.547, 4.044, 25.151], [8.06, 4.462, 18.725], [5.297, 9.618, 23.336], [5.33, 6.361, 20.735], [8.613, 9.502, 19.674], [5.537, 1.267, 19.381], [0.045, 1.603, 25.103], [4.121, 5.01, 14.345], [6.611, 9.888, 19.772], [1.796, 2.898, 24.728], [3.036, 2.616, 17.371], [7.044, 9.294, 25.153], [0.043, 9.296, 25.154], [6.983, 0.472, 21.484], [0.001, 0.454, 21.559], [1.731, 10.172, 20.958], [1.795, 8.148, 24.73], [3.546, 9.293, 25.152], [0.046, 4.046, 25.156], [3.594, 3.022, 21.587], [7.046, 1.603, 25.102], [2.875, 9.116, 17.183], [3.545, 1.602, 25.097], [1.796, 4.37, 23.339], [8.795, 1.649, 23.146], [5.296, 8.146, 24.726], [8.795, 8.147, 24.726], [4.689, 7.274, 16.085], [5.345, 3.711, 17.205], [1.67, 6.747, 15.613], [2.275, 0.707, 17.866], [6.458, 8.508, 14.176], [0.406, 1.818, 14.585], [0.894, 9.042, 15.754], [1.174, 8.857, 12.044], [8.796, 6.112, 17.404], [8.333, 9.772, 13.486], [5.995, 6.133, 14.463], [0.878, 6.351, 12.808], [7.359, 5.073, 13.104], [-0.262, 10.178, 14.289], [5.479, 9.332, 16.088], [5.726, 8.214, 20.263], [4.006, 3.026, 15.347], [9.757, 8.395, 17.261], [4.711, 7.352, 12.76], [4.232, 0.525, 15.507], [2.681, 9.08, 14.379], [2.58, 5.136, 17.117], [7.29, 3.058, 12.316], [9.263, 5.584, 13.886], [8.67, 2.165, 14.258], [8.719, 0.12, 17.383], [-0.498, 3.091, 20.777], [2.88, 6.697, 13.713], [1.629, 3.863, 15.001], [3.538, 6.001, 21.503]]}, "run_times": ["melt and quench of 2 cells with the learned potential PET-MAD, 64 runs (174 atoms): 2,222 to 5,512 s each on 4 vCPUs (AMD EPYC, Intel Xeon).", "r²SCAN relaxation, 128 runs (174 atoms): 111 to 937 s each on 16 vCPUs (AMD EPYC, Intel Xeon).", "HSE06 single point, 4 runs (174 atoms): 446 to 554 s each on 16 vCPUs (AMD EPYC)."]}